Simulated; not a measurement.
{"fragment": "CH3C(CH2)N", "formula": "C3H5N", "face": "Mo(110)", "about": "Part of a network of reactions for the thermal atomic layer deposition of Mo on itself. The slab was cut from the crystal at rev-vdW-DF2's lattice (a = 3.149 Å), and is 6.7 Å thick, with its lowest 50% of atoms held. In rev-vdW-DF2's tests of this slab with Cl, CO and an adatom, a finer k-mesh than the energies' moved an energy of adsorption by up to 0.03 eV (1.5%), a wider cell (where the site was the same) by 0.02 eV (0.8%), and more held layers by 0.02 eV (0.9%), where the percentages are of those energies' mean size. ", "method": "Plane-wave PAW DFT. rev-vdW-DF2 made the structures and vibrations, from starts that learned potentials proposed, and r²SCAN+rVV10, optB88-vdW and RPBE are single points on those structures. optB88-vdW is close kin to rev-vdW-DF2, so their agreement shows little, and RPBE has no dispersion, so it binds large fragments too weakly. A star marks what is adsorbed. Each fragment is alone in its cell on a clean face, where a film that grows is crowded and rough. Energies are electronic, with no zero-point energy unless they say so. The slab is Mo64, with its lowest 32 atoms held, in a cell of 1.12 nm² by 25 Å, with a dipole correction. Its k-mesh is 2×2 shifted for structures and 3×3 for energies, which are extrapolated from a Gaussian smearing of 0.2 eV. Each energy had a search for lower electronic states. rev-vdW-DF2's also tested for a magnet, and the other methods have spin only where it found one. Free molecules and solids were relaxed in rev-vdW-DF2 too, in cells and meshes of their own, and each method has one cutoff for them and the slab. Atoms count as bonded within 1.22 times the sum of their covalent radii plus 0.1 Å, and hollows of different stacking aren't told apart. Wavenumbers are with the slab held still, so by the reduced mass the stretch of a bond to one of its atoms is too low, by up to about half where that atom is much the lighter.", "search": "The learned potential PET-MAD relaxed 56 starts, which were made by docking it at random sites. It then tried 32 changes to the lowest. Another learned potential relaxed 96 more starts. DFT relaxed 4 of the proposed structures.", "known_errors": ["Against 9 binding energies of H, O and small molecules on Ru, Rh and Ir, derived from measurements, the mean absolute error was 0.33 eV (29% of the mean size) in rev-vdW-DF2, 0.49 (43%) in r²SCAN+rVV10, 0.33 (29%) in optB88-vdW and 0.29 (25%) in RPBE. In rev-vdW-DF2, all of them were too strong. RPBE's error is mostly that of NH₃ and two alkanes, which it binds too weakly or not at all. In rev-vdW-DF2, 7 differences between them of over 0.2 eV (0.61 on average) were 25% off, and 100% had the right sign. So rev-vdW-DF2 missed our pass mark (0.2 eV and 25%, with differences under 50% off and 85% right in sign). Trends between faces are barely tested. No measured case had a halogen, a precursor or a large ligand, or was on Mo or a compound.", "A random 75 early fragments were searched again, about three times as hard and from another seed. In rev-vdW-DF2 that found a state over 0.1 eV lower (3% of a mean formation energy) in 6 of them, by at most 0.8 eV. The larger ones among them had had about 50 to 65 starts on PET-MAD, where later ones have 112."], "first_starts_that_became_something_else_on_PET-MAD": {"cyclo[C(CH3)CH2N]*": 2, "CH3CCHN* + H*": 1}, "formation_energy_eV": {"reaction": "3 CH4(g) + NH3(g) → CH3C(CH2)N* + 5 H2(g)", "rev-vdW-DF2": 0.71, "r²SCAN+rVV10": 0.96, "optB88-vdW": 0.73, "RPBE": 2.23, "range": "1.52 eV, 131% of their mean size (0.25 eV without RPBE)", "signs": "agree"}, "in_rev-vdW-DF2": {"bonded": "C to 2 Mo; H to 1 Mo; C to 1 Mo; N to 3 Mo", "bonds_to_the_slab_Å": {"C1–Mo(s)": [2.32, 2.44], "H2–Mo(s)": [2.07], "C4–Mo(s)": [2.22], "N9–Mo(s)": [2.06, 2.09, 2.21]}, "own_bonds_Å": {"C1–H2": 1.15, "C1–H3": 1.1, "C1–C4": 1.46, "C4–C5": 1.5, "C5–H6": 1.1, "C5–H7": 1.1, "C5–H8": 1.1, "C4–N9": 1.38}, "bader_charge_e": -1.2, "bader_charges_e": {"C1": -0.34, "H2": -0.02, "H3": 0.03, "C4": 0.3, "C5": 0.04, "H6": 0.02, "H7": 0.02, "H8": 0.02, "N9": -1.25}, "work_function_eV": {"clean": 4.84, "with_it": 4.35}, "d_band_centre_of_the_bonded_atoms_when_clean_eV": -0.21, "largest_move_of_a_slab_atom_Å": 0.14, "wavenumbers_cm-1": "124 147 189 207 275 355 366 479 487 563 692 840 952 984 1008 1073 1219 1260 1349 1369 1417 1423 2457 2910 2979 3018 3021", "poses_and_their_eV_above_it_on_the_structures_mesh": [["C to 2 Mo; H to 1 Mo; C to 1 Mo; N to 3 Mo", 0.0], ["C to 2 Mo; C to 1 Mo; N to 3 Mo", 0.11], ["C to 3 Mo; H to 1 Mo; C to 1 Mo; N to 3 Mo", 0.25], ["C to 2 Mo; C to 1 Mo; N to 3 Mo", 0.38]], "structure_Å": "C1 0.00 0.00 1.98; H2 -1.04 -0.46 2.06; H3 0.04 0.90 2.61; C4 1.06 -0.98 2.18; C5 2.07 -0.91 3.28; H6 2.32 0.14 3.52; H7 2.99 -1.44 3.00; H8 1.67 -1.37 4.19; N9 0.96 -2.08 1.35; Mo(s) -1.48 -0.21 0.06; Mo(s) 1.30 -0.31 0.08; Mo(s) -0.46 -2.84 0.07; Mo(s) 2.34 -2.96 0.06"}, "run_times": ["a search for a fragment's poses with the learned potential PET-MAD (73 atoms): 114 s on 16 vCPUs (AMD EPYC).", "relaxations with a learned potential, and not DFT (73 atoms): 15 s on one shared H100.", "rev-vdW-DF2 relaxation of a slab, 5 runs (64 to 73 atoms): 29 to 167 s each on 16 vCPUs (AMD EPYC).", "rev-vdW-DF2 single point on a slab, with a search for lower electronic states, 3 runs (64 to 73 atoms): 20 to 281 s each on 16 vCPUs (AMD EPYC).", "r²SCAN+rVV10 single point on a slab, with a search for lower electronic states, 2 runs (64 to 73 atoms): 140 to 166 s each on 16 vCPUs (AMD EPYC).", "optB88-vdW single point on a slab, with a search for lower electronic states, 2 runs (64 to 73 atoms): 41 to 49 s each on 16 vCPUs (AMD EPYC).", "RPBE single point on a slab, with a search for lower electronic states, 2 runs (64 to 73 atoms): 45 to 47 s each on 16 vCPUs (AMD EPYC).", "rev-vdW-DF2 force constants of an adsorbate by finite differences in the DFT code, 2 runs (73 atoms): 435 to 569 s each on 16 vCPUs (AMD EPYC)."]}